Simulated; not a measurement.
{"material": "amorphous SiO₂/largely crystalline HfO₂ with an oxide layer of 75% V and 25% Ca", "family": "dipole layers between amorphous silica and largely crystalline hafnia", "design": {"dopant": "Ca", "codopant": "V", "share": 75}, "added_cations_1e14_per_cm2": {"Ca": 1.81, "V": 5.44}, "method": "Learned potentials made this structure. NEP89 quenched the two films, and PET-MAD relaxed them, and then, with every mass set to 25 u, melted the middle of the stack at 5000 K, held it at 3200 K for 4.5 ps, cooled it to 1400 K in 9 ps and then to 100 K, and relaxed it. r²SCAN at 500 eV (PAW, Γ point, dipole correction) then relaxed it for up to 12 steps, towards 0.12 eV/Å. Atoms tagged 0 stayed where the potentials put them, and those tagged 2 moved as one body. The undoped stacks' and crystalline oxides' values were calculated beforehand in the DFT code, with the same PAW files. A threshold shift is the vacuum step of a blank, which is the same stack with a layer of HfO₂, less this stack's.", "check_against_measurements": "This method missed its check: for six elements, differences between mean shifts were 0.32 V off, where 0.25 was allowed and predicting no change gives 0.44. That supports a large change's direction, and not its size. The other quantities are unchecked. No measured shift was compared for Ca. No measured shift was compared for V.", "limits": "There is no silicon channel, gate metal or fixed charge, and the layer was put at the interface by hand. The potentials have no explicit long-range electrostatics. PET-MAD's energies favour large dipoles more than r²SCAN's do, so it probably exaggerates differences between layers. The slab's free faces can set its gap. The melt's height is fixed by an assumed volume for each oxide, which the added thickness mostly repeats.", "note": "This is one small glass. Its step scatters from glass to glass by 0.6 to 1.2 V, depending on the layer, so only the mean of many is a prediction. A state's shares are as the DFT code divides it among the atoms, and another division would give other shares.", "zero_of_the_shifts": "The blank only adds HfO₂ to HfO₂, which should shift nothing, yet its vacuum step lies 0.26 ± 0.05 V from that of the stack with no layer, for an unknown cause. So the zero of these shifts is unsure by about that much, and those from the blank were mostly more negative than the measured ones.", "threshold_shift_of_all_cells_V": {"mean": -0.392, "standard_error": 0.072, "cells": 125, "mean_from_the_stack_with_no_layer": -0.116}, "r2SCAN": {"vacuum_step_hafnia_less_silica_eV": -1.288, "slab_gap_eV": 1.455, "highest_filled_state_shares": {"O": 0.93, "Si": 0.04, "Hf": 0.0, "Ca": 0.02, "V": 0.01}, "lowest_empty_state_shares": {"O": 0.25, "Si": 0.0, "Hf": 0.03, "Ca": 0.0, "V": 0.72}, "threshold_shift_V": -0.107, "largest_force_left_eV_per_angstrom": 0.079, "dopants": {"Ca": {"effective_coordination_number": 5.46, "oxygen_bond_angstrom": 2.371, "share_of_its_oxygens_on_Si": 0.4, "share_of_its_oxygens_on_Hf": 0.4}, "V": {"effective_coordination_number": 3.91, "oxygen_bond_angstrom": 1.72, "share_of_its_oxygens_on_Si": 0.18, "share_of_its_oxygens_on_Hf": 0.55}}, "Si_O_Si_bridges": 41, "oxygens_on_one_Si": 14, "O_O_bonds": 0}, "structure_from_the_learned_potentials": {"cell_angstrom": [10.5, 10.5, 30.0], "elements": "O O Si O Si O O O O O Si Si O O O O O O O Si O O Si O O O O O Si O O O O Si O Si O Si O O Si O O O Si O O O Si O Si Si Si Si Si O O O O O O O O O Si Si Si Si O Si O Si O O O Hf O O O O O O O Hf Hf O O O O O Hf Hf O O O O O O Hf Hf O O Hf O Hf O O Hf Hf O Hf Hf O O Hf O Hf O O Hf O O O O O O Hf O Hf O O Hf O O O Hf O Hf Hf O O Hf Hf O O O Ca V O O V O V O O Ca O V O O V O O O V O O O O", "tags": "1110110010000111110001001100101010111010100110110100000000110000011111112122121211122221112122111121111112211221122212222121222211221112112221121111111111111111111111111", "positions_angstrom": [[4.417, 2.202, 12.368], [10.181, 3.908, 9.327], [1.778, 0.652, 9.607], [2.556, 7.418, 8.866], [3.568, 0.938, 11.887], [1.907, 7.575, 19.888], [2.048, 0.667, 8.039], [3.734, 3.728, 6.106], [1.621, 9.596, 10.033], [0.396, 8.59, 7.822], [4.088, 7.032, 8.516], [5.14, 9.681, 6.987], [4.251, 5.845, 7.428], [1.702, 6.082, 12.575], [2.376, 8.676, 14.167], [0.581, 3.608, 11.754], [0.293, 7.481, 10.208], [9.754, 5.799, 11.638], [7.866, 5.01, 7.717], [4.957, 4.532, 6.79], [5.914, 10.472, 8.188], [8.079, 0.104, 9.619], [1.022, 4.642, 8.679], [4.654, 8.32, 7.726], [6.292, 2.054, 10.567], [6.332, 8.962, 10.402], [7.579, 8.41, 8.017], [7.849, 2.363, 8.456], [10.292, 2.842, 10.549], [9.134, 9.117, 5.945], [1.18, 4.931, 15.406], [1.551, 3.405, 7.768], [7.08, 4.539, 9.965], [1.189, 8.236, 9.17], [7.182, 6.332, 14.018], [6.217, 7.599, 14.382], [8.984, 8.036, 13.007], [7.139, 3.821, 8.536], [7.164, 6.519, 11.471], [9.204, 5.132, 5.574], [0.867, 5.229, 11.51], [6.347, 9.361, 5.911], [3.873, 10.435, 6.314], [1.718, 5.156, 10.044], [5.816, 9.39, 11.894], [7.524, 7.031, 5.83], [5.351, 4.507, 11.69], [0.485, 1.478, 10.034], [2.306, 0.413, 6.456], [2.999, 1.297, 10.428], [7.704, 5.474, 6.168], [7.001, 9.549, 9.012], [0.225, 5.644, 5.961], [2.143, 3.384, 6.226], [7.676, 8.526, 6.392], [5.615, 3.677, 8.007], [6.231, 4.824, 5.762], [2.024, 1.841, 5.722], [5.009, 6.468, 9.797], [8.822, 2.312, 10.965], [0.423, 7.21, 5.505], [0.58, 5.734, 7.555], [1.295, 9.807, 5.79], [1.266, 4.502, 5.397], [0.193, 8.676, 6.23], [6.079, 5.589, 10.685], [5.762, 2.933, 11.861], [7.759, 1.654, 9.94], [9.544, 5.548, 14.004], [7.869, 7.597, 18.765], [6.831, 2.67, 13.062], [6.896, 1.185, 13.731], [9.186, 6.854, 22.769], [5.003, 5.464, 18.596], [7.436, 9.607, 24.542], [5.689, 8.318, 24.162], [3.93, 5.594, 20.967], [2.19, 4.334, 22.579], [7.505, 5.417, 20.932], [3.94, 1.924, 24.601], [10.238, 7.044, 16.222], [4.414, 2.403, 17.345], [6.651, 7.916, 17.781], [9.192, 3.076, 24.167], [0.438, 0.49, 23.068], [5.694, 4.326, 22.582], [0.442, 1.924, 24.596], [3.758, 4.779, 16.218], [0.493, 10.234, 20.93], [7.384, 8.312, 20.218], [9.187, 8.319, 24.161], [9.168, 9.665, 20.399], [3.933, 9.608, 24.537], [7.437, 7.167, 24.589], [3.962, 0.107, 20.938], [7.479, 0.353, 20.926], [8.329, 0.909, 14.406], [1.645, 0.389, 15.85], [7.438, 5.735, 23.062], [8.892, 9.566, 14.683], [1.983, 1.222, 19.269], [2.818, 4.039, 18.82], [5.628, 9.574, 20.354], [8.407, 3.448, 18.86], [0.88, 7.49, 17.886], [3.935, 7.169, 24.588], [3.938, 4.364, 24.534], [2.309, 9.604, 20.247], [2.034, 5.613, 20.193], [0.434, 9.61, 24.533], [3.936, 5.737, 23.062], [9.351, 4.972, 19.97], [9.398, 8.317, 18.841], [7.442, 1.922, 24.603], [3.938, 0.49, 23.074], [0.44, 4.365, 24.53], [5.708, 4.74, 20.452], [5.692, 9.577, 22.584], [2.189, 6.857, 22.764], [5.692, 3.072, 24.169], [2.191, 1.604, 22.78], [0.267, 5.868, 21.06], [5.688, 6.851, 22.772], [9.26, 0.64, 19.004], [2.185, 9.58, 22.579], [9.19, 4.329, 22.579], [2.191, 3.076, 24.165], [5.691, 1.601, 22.787], [4.623, 7.846, 17.35], [4.292, 8.552, 19.367], [9.189, 1.605, 22.783], [7.44, 0.488, 23.076], [0.463, 3.438, 20.106], [4.997, 7.193, 15.378], [0.173, 9.938, 13.66], [2.187, 8.321, 24.158], [9.656, 9.88, 16.434], [5.412, 0.809, 16.768], [0.437, 5.739, 23.057], [7.442, 4.363, 24.537], [9.182, 9.58, 22.582], [7.431, 1.63, 19.322], [0.381, 0.452, 17.481], [0.438, 7.169, 24.584], [2.446, 0.736, 13.044], [6.322, 4.274, 16.881], [0.75, 8.165, 12.174], [7.777, 3.572, 17.168], [0.536, 5.655, 18.642], [1.343, 9.468, 18.366], [4.369, 4.16, 17.543], [5.745, 1.036, 14.856], [1.746, 10.208, 14.278], [5.62, 8.176, 12.953], [9.037, 4.11, 16.194], [2.838, 6.398, 14.643], [7.131, 8.763, 15.05], [10.148, 5.439, 15.536], [4.349, 10.041, 11.735], [2.673, 7.234, 17.093], [8.468, 6.453, 12.68], [8.308, 6.056, 18.633], [0.579, 2.527, 17.537], [6.007, 2.912, 19.932], [1.5, 2.795, 18.929], [6.787, 0.022, 12.562], [7.342, 1.87, 17.168], [6.081, 0.25, 18.73], [4.397, 9.675, 16.762]]}, "structure_after_r2SCAN": {"cell_angstrom": [10.5, 10.5, 30.0], "elements": "O O Si O Si O O O O O Si Si O O O O O O O Si O O Si O O O O O Si O O O O Si O Si O Si O O Si O O O Si O O O Si O Si Si Si Si Si O O O O O O O O O Si Si Si Si O Si O Si O O O Hf O O O O O O O Hf Hf O O O O O Hf Hf O O O O O O Hf Hf O O Hf O Hf O O Hf Hf O Hf Hf O O Hf O Hf O O Hf O O O O O O Hf O Hf O O Hf O O O Hf O Hf Hf O O Hf Hf O O O Ca V O O V O V O O Ca O V O O V O O O V O O O O", "tags": "1110110010000111110001001100101010111010100110110100000000110000011111112122121211122221112122111121111112211221122212222121222211221112112221121111111111111111111111111", "positions_angstrom": [[4.364, 2.225, 12.358], [10.175, 3.913, 9.328], [1.738, 0.634, 9.599], [2.556, 7.418, 8.866], [3.536, 0.929, 11.916], [1.926, 6.935, 19.799], [2.048, 0.667, 8.039], [3.734, 3.728, 6.106], [1.625, 9.582, 10.031], [0.396, 8.59, 7.822], [4.088, 7.032, 8.516], [5.14, 9.681, 6.987], [4.251, 5.845, 7.428], [1.717, 5.929, 12.576], [2.35, 8.466, 14.053], [0.614, 3.482, 11.712], [0.292, 7.452, 10.182], [9.813, 5.722, 11.605], [7.866, 5.01, 7.717], [4.957, 4.532, 6.79], [5.914, 10.472, 8.188], [8.064, 0.1, 9.64], [1.022, 4.642, 8.679], [4.654, 8.32, 7.726], [6.266, 2.033, 10.572], [6.308, 8.916, 10.356], [7.579, 8.41, 8.017], [7.849, 2.363, 8.456], [10.267, 2.792, 10.504], [9.134, 9.117, 5.945], [1.141, 4.392, 15.086], [1.551, 3.405, 7.768], [7.085, 4.515, 9.969], [1.189, 8.236, 9.17], [7.162, 6.218, 13.913], [6.163, 7.462, 14.257], [9.04, 7.852, 13.058], [7.139, 3.821, 8.536], [7.218, 6.496, 11.406], [9.204, 5.132, 5.574], [0.894, 5.097, 11.495], [6.347, 9.361, 5.911], [3.873, 10.435, 6.314], [1.748, 5.11, 10.042], [5.806, 9.341, 11.842], [7.524, 7.031, 5.83], [5.39, 4.497, 11.717], [0.393, 1.424, 9.93], [2.306, 0.413, 6.456], [2.884, 1.31, 10.498], [7.704, 5.474, 6.168], [7.001, 9.549, 9.012], [0.225, 5.644, 5.961], [2.143, 3.384, 6.226], [7.676, 8.526, 6.392], [5.615, 3.677, 8.007], [6.231, 4.824, 5.762], [2.024, 1.841, 5.722], [5.007, 6.447, 9.8], [8.794, 2.314, 10.961], [0.423, 7.21, 5.505], [0.58, 5.734, 7.555], [1.295, 9.807, 5.79], [1.266, 4.502, 5.397], [0.193, 8.676, 6.23], [6.084, 5.569, 10.675], [5.743, 2.902, 11.876], [7.733, 1.651, 9.937], [9.349, 5.119, 13.882], [7.822, 6.993, 18.604], [6.796, 2.568, 13.073], [6.887, 1.064, 13.694], [9.143, 6.155, 22.678], [5.046, 4.829, 18.525], [7.393, 8.908, 24.451], [5.646, 7.619, 24.072], [3.889, 4.905, 20.874], [2.148, 3.635, 22.488], [7.485, 4.777, 20.829], [3.897, 1.225, 24.51], [10.279, 6.444, 16.124], [4.4, 1.883, 17.238], [6.63, 7.322, 17.589], [9.15, 2.376, 24.076], [0.395, -0.209, 22.977], [5.651, 3.627, 22.491], [0.399, 1.225, 24.505], [3.818, 4.329, 16.096], [0.456, 9.582, 20.834], [7.318, 7.694, 20.052], [9.144, 7.62, 24.07], [9.126, 9.018, 20.3], [3.891, 8.909, 24.446], [7.395, 6.468, 24.498], [3.909, -0.548, 20.849], [7.442, -0.293, 20.823], [8.308, 0.8, 14.406], [1.682, 0.012, 15.875], [7.395, 5.036, 22.972], [8.836, 9.423, 14.551], [1.948, 0.653, 19.127], [2.808, 3.495, 18.655], [5.596, 8.991, 20.235], [8.43, 2.832, 18.774], [0.881, 6.89, 17.786], [3.892, 6.47, 24.498], [3.895, 3.665, 24.443], [2.265, 8.942, 20.16], [1.992, 4.96, 20.122], [0.391, 8.91, 24.442], [3.894, 5.038, 22.972], [9.33, 4.392, 19.839], [9.361, 7.702, 18.713], [7.399, 1.223, 24.512], [3.896, -0.209, 22.984], [0.397, 3.666, 24.439], [5.69, 4.084, 20.378], [5.649, 8.878, 22.493], [2.146, 6.158, 22.674], [5.65, 2.373, 24.078], [2.148, 0.905, 22.689], [0.211, 5.278, 20.97], [5.645, 6.152, 22.681], [9.251, 0.015, 18.942], [2.143, 8.881, 22.488], [9.148, 3.63, 22.488], [2.148, 2.377, 24.074], [5.648, 0.902, 22.696], [4.597, 7.407, 17.189], [4.284, 7.983, 19.203], [9.146, 0.906, 22.692], [7.397, -0.212, 22.985], [0.554, 2.924, 20.026], [4.943, 6.918, 15.179], [0.173, 9.827, 13.611], [2.144, 7.622, 24.067], [9.645, 9.426, 16.299], [5.427, 0.331, 16.633], [0.394, 5.04, 22.966], [7.4, 3.664, 24.446], [9.139, 8.881, 22.491], [7.429, 1.01, 19.219], [0.366, -0.098, 17.454], [0.396, 6.47, 24.494], [2.494, 0.636, 13.128], [6.379, 3.681, 16.795], [0.747, 8.008, 12.175], [7.834, 2.988, 17.073], [0.517, 5.069, 18.544], [1.303, 8.859, 18.287], [4.38, 3.638, 17.417], [5.691, 0.81, 14.749], [1.756, 10.002, 14.249], [5.58, 8.085, 12.844], [9.088, 3.565, 16.105], [2.82, 6.014, 14.574], [7.041, 8.638, 14.971], [10.122, 4.9, 15.343], [4.382, 10.079, 11.698], [2.671, 6.71, 16.947], [8.476, 6.296, 12.638], [8.263, 5.447, 18.503], [0.489, 1.981, 17.477], [6.012, 2.267, 19.86], [1.506, 2.243, 18.794], [6.856, -0.101, 12.518], [7.369, 1.28, 17.081], [6.051, -0.32, 18.613], [4.352, 9.236, 16.633]]}, "run_times": ["melt and quench of 2 cells with the learned potential PET-MAD, 64 runs (169 atoms): 3,159 to 12,857 s each on 4 vCPUs (AMD EPYC, Intel Xeon).", "r²SCAN relaxation, 128 runs (169 atoms): 112 to 1,063 s each on 16 vCPUs (AMD EPYC, Intel Xeon).", "HSE06 single point, 4 runs (169 atoms): 953 to 1,256 s each on 16 vCPUs (AMD EPYC, Intel Xeon)."]}